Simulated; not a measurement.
{"formula": "La2PtAl3", "space_group": "R-3m", "property": "Bader charges", "method": {"name": "r²SCAN, with Bader's analysis of the density", "program": "our DFT code", "known_error": "In our tests on over 100 crystals, our DFT code's and VASP's mean charges of an element differed by 0.01 e in the median, and by about 0.3 e at most, in perchlorates, where our DFT code's match a calculation with all the electrons."}, "notes": ["A Bader charge is not an oxidation state: in a salt it's usually smaller, and in an alloy it also counts how the atoms share the space.", "Our own script averages the atoms' charges, and gives any maximum of the density on a bond between two like atoms of a non-metal or metalloid to those atoms.", "Electrons between the atoms, as in an electride, count as an atom's unless the density has a maximum there.", "The values leave out spin–orbit coupling."], "structure": {"cell": {"a": 5.675, "c": 13.664}, "sites": [["La", "6c", 0, 0, 0.3752], ["Pt", "3a", 0, 0, 0], ["Al", "9d", 0.5, 0, 0.5]], "relaxed_in": "r²SCAN", "starting_structure": "a calculated one from the Alexandria database"}, "values": {"mean_charges_e": {"La": 1.17, "Pt": -2.41, "Al": 0.02}, "mean_basin_volumes_Å3": {"La": 22.2, "Pt": 30.0, "Al": 17.6}}, "ground_state": {"method": "r²SCAN", "program": "our DFT code", "energy_above_hull_meV_per_atom": 50, "magnetic_order": "none"}, "notes_on_the_results": {"notes": ["The remaining notes are on the crystal's structure and ground state.", "Another structure of this formula, one from Alexandria in space group P6_3/mmc, lies 18 meV per atom below the crystal."]}, "run_times": {"this_property": ["Our DFT code, r²SCAN single point with Bader charges (6 atoms, 9×9×9 k-mesh): 17 s on 4 vCPUs (Intel Xeon)."]}}